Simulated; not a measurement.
{"formula": "KH3Se2O6", "space_group": "Pbcn", "property": "an insulator's quasiparticle gap, as photoemission measures it", "method": {"name": "G₀W₀, starting from the crystal as relaxed in r²SCAN+rVV10", "program": "dft", "settings": {"start": "r²SCAN"}, "as_run": ["G₀W₀ from r²SCAN, by the DFT code, on the structure that r²SCAN+rVV10 relaxed in the DFT code, with the screening's full dependence on frequency and without spin–orbit coupling or phonons."], "by_quantity": ["band gap, least direct gap: G₀W₀ from r²SCAN"], "in_general": "One step of many-body perturbation theory corrects a starting functional's band edges for screened exchange and correlation. Excitons, phonons and spin–orbit coupling, which usually lower absorption edges, are left out. Started from r²SCAN it averaged 0.1 eV above 24 simple solids' measured gaps, and started from HSE06 0.3, scattering by 0.2. From r²SCAN, shallow filled d levels left gaps too narrow, by 1.4 eV in CuCl and 0.5 in ZnO, probably partly because our basis is incomplete. The DFT code calculates the quasiparticle levels. Our own scripts extrapolate them in plane waves and k-points, interpolate the corrections onto the crystal's denser bands, and for heavy atoms may estimate spin–orbit coupling from its effect in r²SCAN.", "caveats": ["Leaving out phonons usually makes such a gap too wide, but G₀W₀ itself can fall short here, and the two errors then partly cancel: against measured gaps with the phonons' narrowing removed, G₀W₀ from r²SCAN was 0.3 eV too narrow in MgO and 0.9 in LiF.", "In the real crystal, the H of each of the shortest hydrogen bonds lies in one of two places at random. Here it lies midway between them."]}, "notes": ["G₀W₀ from r²SCAN, by the DFT code, on the structure that r²SCAN+rVV10 relaxed in the DFT code, with the screening's full dependence on frequency and without spin–orbit coupling or phonons."], "caution": "Some of these results are doubtful; see the notes after them.", "values": {"band_gap_by_G₀W₀_from_r²SCAN_in_eV": 7.63, "least_direct_gap_by_G₀W₀_from_r²SCAN_in_eV": 7.63, "excess_of_the_least_direct_gap_over_the_band_gap_by_G₀W₀_from_r²SCAN_in_eV": 0}, "structure": {"cell": {"a": 15.927, "b": 6.075, "c": 6.246}, "sites": [["K", "4c", 0, 0.1815, 0.25], ["H", "4c", 0, 0.62, 0.25], ["H", "8d", 0.1751, 0.0649, 0.5356], ["Se", "8d", 0.1505, 0.3208, 0.7971], ["O", "8d", 0.0638, 0.3894, 0.6443], ["O", "8d", 0.1124, 0.1091, 0.9359], ["O", "8d", 0.2103, 0.1889, 0.5973]], "relaxed_in": "r²SCAN+rVV10", "starting_structure": "a calculated one from the Materials Project"}, "notes_on_the_results": {"notes": ["Band gap by G₀W₀: 7.63 eV, direct, at Γ. Other k-points, in another valley or along a flat band, lie so near an edge in energy that whether the gap is direct is too close to tell. Taken at face value, the valence band is 0.02 eV lower at the zone-boundary point k = (0, 0.5, 0) than at Γ. Here k is in the reciprocal axes of the conventional cell.", "In r²SCAN without rVV10, G₀W₀'s two edge states lie 5.04 eV apart. With bare exact exchange in place of r²SCAN's exchange and correlation they would lie 13.9 eV apart, so screening takes back 6.3 eV. The quasiparticles' weights Z are 0.80 at the top and 0.83 at the bottom.", "Convergence: 12 k-points, with the screening and the empty bands cut off at 100 eV, give an unconverged 7.30 eV. Extrapolating the mesh, from 4 and 12 points, changes that by −0.01 eV. Extrapolating the basis, by runs with harder PAW files and cutoffs of up to 260 eV on a coarser mesh, and by a remainder that is fitted to higher cutoffs in small cells, changes it by +0.34 eV. The numerical error is about ±0.07 eV, mostly from the basis.", "Leaving out phonons usually makes such a gap too wide, but G₀W₀ itself can fall short here, and the two errors then partly cancel: against measured gaps with the phonons' narrowing removed, G₀W₀ from r²SCAN was 0.3 eV too narrow in MgO and 0.9 in LiF. Spin–orbit coupling changes r²SCAN's gap by under 0.02 eV."], "on_the_method": {"caveats": ["The numerical error is about ±0.07 eV, mostly from the basis."], "uncertainty_of_the_calculation": {"band gap": "0.07 eV"}}}, "run_times": {"this_calculation": ["G₀W₀@r²SCAN quasiparticle energies with their ground state, 3 runs (48 atoms): from 40 s (2 k-points, 1,636 bands, 105 eV screening cutoff) to 1.7 min (2 k-points, 3,068 bands, 165 eV screening cutoff) on 16 vCPUs (AMD EPYC), summing to 3.1 min.", "G₀W₀@r²SCAN quasiparticle energies with their ground state, 2 runs (48 atoms): 53 s (12 k-points, 1,532 bands, 100 eV screening cutoff) and 3.5 min (2 k-points, 5,913 bands, 260 eV screening cutoff) on 60 vCPUs (AMD EPYC).", "G₀W₀@r²SCAN quasiparticle energies with their ground state (48 atoms, 2 k-points, 1,532 bands, 100 eV screening cutoff): 82 s on 4 vCPUs (Intel Xeon).", "r²SCAN+rVV10 single point with band energies (48 atoms, 18 k-points, bands at 5 k-points): 7 s on 16 vCPUs (AMD EPYC).", "r²SCAN single point (48 atoms, 18 k-points): 41 s on 4 vCPUs (Intel Xeon).", "r²SCAN single point (48 atoms, 60 k-points): 14 s on 16 vCPUs (AMD EPYC).", "r²SCAN single point with band energies, 2 runs (48 atoms, 18 k-points): 10 s (bands at 4 k-points) and 29 s (bands at 48 k-points) on 16 vCPUs (AMD EPYC).", "r²SCAN+SOC single point with band energies (48 atoms, 18 k-points, with a search for the band edges over many further k-points): 76 s on 16 vCPUs (AMD EPYC).", "Together these used 6.0 vCPU-hours."]}}